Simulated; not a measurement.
{"formula": "Cd3Zn2TeSe4", "space_group": "Imm2", "property": "quasiparticle band gap", "method": {"name": "G₀W₀ from r²SCAN, without phonons or spin–orbit coupling, but for the values that name the coupling", "program": "dft", "known_error": "In our tests on 16 semiconductors with heavy atoms, none an oxide, G₀W₀ from r²SCAN missed the measured band gap by 0.2 eV on average without spin–orbit coupling, and by 0.13 with it."}, "notes": ["For the gap with spin–orbit coupling, each band edge is moved as the coupling moves it in r²SCAN.", "The DFT code gives the quasiparticle levels, and our own scripts extrapolate them in plane waves and k-points and interpolate them onto a denser mesh of k-points.", "Coordinates of k are in the reciprocal axes of the conventional cell."], "caution": "Some of these results are doubtful; see the notes after them.", "structure": {"cell": {"a": 4.215, "b": 21.477, "c": 5.929}, "sites": [["Cd", "2a", 0, 0, 0], ["Cd", "4d", 0, 0.3863, 0.0332], ["Zn", "4d", 0, 0.2042, 0.0311], ["Te", "2b", 0, 0.5, 0.804], ["Se", "4d", 0, 0.1101, 0.8001], ["Se", "4d", 0, 0.2904, 0.7558]], "relaxed_in": "r²SCAN+rVV10", "starting_structure": "a calculated one, made by putting other elements into a structure from the Materials Project or the Crystallography Open Database and relaxing it with the learned potential PET-OMat"}, "values": {"band_gap_eV": 1.54, "gap_type": "indirect, but nearly direct", "valence_top_at": "zone-boundary point k = (0, 1, 0)", "conduction_bottom_at": "Γ", "least_direct_gap_eV": 1.55, "least_direct_gap_at": "Γ", "numerical_error_eV": 0.07, "quasiparticle_weight_at_valence_top": 0.77, "quasiparticle_weight_at_conduction_bottom": 0.8, "gap_between_the_same_states_in_r²SCAN_eV": 0.86, "gap_between_the_same_states_with_bare_exchange_eV": 6.4, "band_gap_with_spin_orbit_eV": 1.49, "gap_type_with_spin_orbit": "direct, or nearly so", "valence_top_with_spin_orbit_at": "Γ", "least_direct_gap_with_spin_orbit_eV": 1.49}, "ground_state": {"method": "r²SCAN+rVV10", "program": "dft", "energy_above_hull_meV_per_atom": 29, "band_gap_eV": 0.82, "band_gap_with_spin_orbit_eV": 0.76, "magnetic_order": "none"}, "notes_on_the_results": {"notes": ["G₀W₀ starts from r²SCAN without rVV10, whose gap on this structure is 0.86 eV.", "At their nearest, the two edges' k-points lie 0.29 Å⁻¹ apart.", "Other k-points, in another valley or along a flat band, lie so near an edge in energy that whether the gap is direct is too close to tell. Taken at face value, the valence band is 0.01 eV lower at Γ than at the zone-boundary point k = (0, 1, 0).", "On 48 k-points, with the screening and the empty bands cut off at 100 eV, G₀W₀'s gap is an unconverged 1.46 eV. Extrapolating the mesh, from 30 and 48 points, changes that by +0.05 eV. Extrapolating the basis, by runs with harder PAW files and cutoffs of up to 260 eV on a coarser mesh, and by a remainder that is fitted to higher cutoffs in small cells, changes it by +0.03 eV. The numerical error is about ±0.07 eV, mostly from the basis."]}, "run_times": {"this_property": ["G₀W₀@r²SCAN quasiparticle energies with their ground state, 3 runs (10 atoms): from 34 s (30 k-points, 691 bands, 100 eV screening cutoff) to 40 s (48 k-points, 691 bands, 100 eV screening cutoff) on 16 vCPUs (AMD EPYC), summing to 1.8 min.", "G₀W₀@r²SCAN quasiparticle energies with their ground state, 2 runs (10 atoms, 2×2×2 k-mesh): 19 s (691 bands, 100 eV screening cutoff) and 36 s (746 bands, 105 eV screening cutoff) on 4 vCPUs (AMD EPYC).", "G₀W₀@r²SCAN quasiparticle energies with their ground state (10 atoms, 2×2×2 k-mesh, 2,645 bands, 260 eV screening cutoff): 2.6 min on 60 vCPUs (Intel Xeon).", "r²SCAN+rVV10 single point with band energies, 2 runs (10 atoms, 80 k-points): 12 s (bands at 1 k-point) and 14 s (bands at 19 k-points) on 4 vCPUs (Intel Xeon 6975P-C).", "r²SCAN single point, 2 runs (10 atoms): 22 s (40 k-points) and 48 s (200 k-points) on 4 vCPUs (Intel Xeon).", "r²SCAN single point with band energies (10 atoms, 80 k-points, bands at 108 k-points): 19 s on 16 vCPUs (Intel Xeon).", "r²SCAN single point with band energies, 2 runs (10 atoms, 80 k-points): 21 s (bands at 1 k-point) and 49 s (bands at 16 k-points) on 4 vCPUs (Intel Xeon).", "r²SCAN+SOC single point with band energies (10 atoms, 64 k-points, with a search for the band edges over many further k-points): 25 s on 16 vCPUs (AMD EPYC).", "Together these used 3.5 vCPU-hours."]}}